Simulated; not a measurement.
{"material": "amorphous Nb₀.₆Si₀.₄O₁.₄N₀.₆ on GaN", "family": "amorphous insulators on GaN and silicon carbide", "design": {"channel": "GaN", "host": "Nb", "guest": "Si", "share": 0.4, "nitrogen": 0.3}, "what": "band alignment of amorphous Nb₀.₆Si₀.₄O₁.₄N₀.₆ on GaN(0001)", "method": "The line-up is the mean of 10 stacks in r²SCAN, and the insulator's edges are the median of 6 vibrating cells in dielectric-dependent PBE0. All were quenched with the learned potential PET-MAD. The channel's edges are HSE06's, with spin–orbit coupling. The code is our DFT code, but for the channel's lattice and spin–orbit shift and the permittivity, which are VASP's. The interfaces are abrupt, with no interlayer. A stack has a gap if r²SCAN gives it over 0.3 eV at its one k-point. The others are averaged in, and the barriers are unsound if they are the majority. The optical permittivity is from r²SCAN in VASP.", "check_against_measurements": {"summary": "Barriers for holes were compared with 18 photoemission values from three groups, mostly of simple oxides on GaN. A change of insulator within one group's values was 0.63 eV off, against 1.03 eV for predicting no change, but among the metal oxides alone it was hardly better than predicting no change. Barriers for electrons failed the same check (1.6 eV off, no better than no change), and oxynitrides, the interface's own dipole and the other properties are unchecked.", "properties": {"barrier for holes": {"bar": "missed, with an error in a change of 0.63 eV, where 0.5 was allowed and predicting no change gives 1.03", "least_change_taken_as_resolved": "0.65 eV"}}, "failed": {"barrier for electrons": "an error in a change of 1.63 eV, against a bar of 0.50 and 1.60 for predicting no change"}}, "known_limit": "Against 12 measured cases on GaN and SiC, ten of this method's conduction edges were within about 0.8 eV, as often high as low. MgO's was about 3 eV too low, and that of an oxide of Al and Ti 1.5 eV too high. So a change in the barrier for electrons between insulators was no better than predicting none.", "caveats": ["By our own rule, a cell is partly crystallised if its cations' strongest Bragg peak is over half a perfect crystal's. Glassy ones have 0.15 to 0.4 of it, and some lie between.", "The hybrid's gaps of these glasses can miss those of real films by about 2 eV either way. Silica's is 9.9 eV against a measured 8.9 (Afanas'ev and Stesmans, 2000), and MgO's barriers on GaN are 2.3 eV for holes and 0.1 for electrons, against a measured 1.2 and 2.8 (Supardan and colleagues, 2019)."], "percent_of_stacks_with_a_gap": 90.0, "channel_gap_ev": 3.154, "values": {"electron_barrier_ev": 0.4, "hole_barrier_ev": 0.351, "insulator_gap_ev": 3.905}, "standard_errors_of_sampling": {"electron_barrier_ev": 0.186, "hole_barrier_ev": 0.166, "insulator_gap_ev": 0.143}, "partly_crystallised_but_counted_with_the_rest": {"stacks": "0 of 10", "cells_of_the_glass": "0 of 6"}, "definitions": "The barrier for holes is the channel's valence edge less the insulator's, and that for electrons is the insulator's conduction edge less the channel's. By our own rule, the glass's valence edge passes over one filled level for every 20 anions, which in oxides usually puts it 0.2 to 0.7 eV under the highest, and with nitrogen can put it further. Its conduction edge passes over up to as many empty levels that are spread over fewer than ten atoms.", "run_times": ["r²SCAN and HSE06 on the channel's crystal in our DFT code (4 atoms): 11 s on 16 vCPUs (Intel Xeon).", "melt, quench and vibrations of the glass with PET-MAD, 6 runs (105 atoms): 771 to 2,926 s each on 4 vCPUs (AMD EPYC, Intel Xeon).", "r²SCAN relaxation of the glass in our DFT code, 6 runs (105 atoms): 146 to 592 s each on 16 vCPUs (AMD EPYC, Intel Xeon).", "levels of the glass in our DFT code, once with HSE06 and twice with dielectric-dependent PBE0, 6 runs (105 atoms): 245 to 560 s each on 16 vCPUs (AMD EPYC, Intel Xeon).", "melt and quench of the insulator on the channel with PET-MAD, 10 runs (290 atoms): 777 to 7,486 s each on 16 vCPUs (AMD EPYC, Intel Xeon).", "r²SCAN relaxation of the stack in our DFT code, 10 runs (380 atoms): 376 to 1,000 s each on 16 vCPUs (AMD EPYC, Intel Xeon)."]}